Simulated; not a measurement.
{"formula": "V3Mn4Ga", "space_group": "Pmmm", "property": "magnetic ground state among collinear orders", "method": {"name": "r²SCAN", "program": "dft", "known_error": "On metals of V to Ni other than oxides and halides in our tests, it told rightly whether a magnet has a net moment or is an antiferromagnet in 82 of 96, made strong magnets' net moments 14% too large on average, and gave moments to 13 of 22 that have no magnetic order. Its competing phases and elements may have used any of our builds. Put on one zero, their energies agreed within 0.13 meV per atom in nine of ten, but about one magnetic run in fifty ended in another state."}, "notes": ["The moments are spins alone, and a site's is that within a sphere whose radius is about 0.4 of its atom's shortest bond.", "A label such as V1 counts that element's sites, in the structure's order.", "The polarisation is averaged over about 0.1 eV.", "Moments that are too large can reverse the polarisation's sign, as they do in iron.", "In our tests r²SCAN made most magnetic metals' net moments too large, a few by over half. A weak moment can be several times too large, and even a large one may not be real.", "r²SCAN's large moments on V or Mn made several metals' volumes over 5% too large in our tests."], "caution": "Some of these results are doubtful; see the notes after them.", "structure": {"cell": {"a": 3.046, "b": 4.223, "c": 8.448}, "sites": [["V", "1a", 0, 0, 0], ["V", "2r", 0, 0.5, 0.2559], ["Mn", "1f", 0.5, 0.5, 0], ["Mn", "1h", 0.5, 0.5, 0.5], ["Mn", "2s", 0.5, 0, 0.2466], ["Ga", "1c", 0, 0, 0.5]], "relaxed_in": "r²SCAN", "starting_structure": "a calculated one from the Alexandria database"}, "values": {"magnetic_order": "ferrimagnetic", "kind_of_order_is_decided_in_this_method": true, "net_moment_μB_per_formula_unit": 4.23, "magnetisation_T": 0.45, "site_moments_μB": {"V1": -2.05, "V2": -2.1, "Mn1": 3.0, "Mn2": 2.98, "Mn3": 3.02, "Ga": -0.1}, "spin_polarisation_at_fermi_level_percent": 29, "list_of_orders": [{"order": "the ground state's order (spins opposed in all of the Mn2–V2 pairs at 2.56 Å, all of the Mn3–V1 pairs at 2.58 Å, all of the Mn1–V1 pairs at 2.60 Å and none of the Mn1–Mn1 pairs at 3.04 Å)", "energy_meV_per_magnetic_atom": 0}, {"order": "spins opposed in none of the Mn2–V2 pairs at 2.56 Å, all of the Mn3–V1 pairs at 2.58 Å, all of the Mn1–V1 pairs at 2.60 Å and none of the Mn1–Mn1 pairs at 3.04 Å", "energy_meV_per_magnetic_atom": 169}, {"order": "spins opposed in half of the Mn2–V2 pairs at 2.56 Å, half of the Mn3–V1 pairs at 2.58 Å, all of the Mn1–V1 pairs at 2.60 Å and none of the Mn1–Mn1 pairs at 3.04 Å (1.6 μB on V)", "energy_meV_per_magnetic_atom": 239}]}, "ground_state": {"method": "r²SCAN", "program": "dft", "energy_above_hull_meV_per_atom": 4}, "notes_on_the_results": {"notes": ["By their coarse meshes of k-points, the list's energies can be several meV off.", "Spins are opposed in all of the Mn2–V2 pairs at 2.56 Å and in all of the Mn3–V1 pairs at 2.58 Å.", "This is the lowest state found from 48 collinear starts. The list's distances and energies, per V or Mn atom, are from rougher runs with fewer k-points, on the structure relaxed from parallel spins. Some spins of a parallel start turned over by themselves, so there is no relaxed parallel state to compare with. The list leaves out further states, from +255 up."]}}